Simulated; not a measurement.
{"formula": "Ni5CuGe3", "space_group": "P6_3/mcm", "property": "plasma frequency and Fermi velocity", "method": {"name": "r²SCAN", "program": "The DFT code and BoltzTraP2 26.3.1", "known_error": "In our tests on 28 metals, its plasma frequencies missed the measured ones by 13% in the median and were mostly too high, most of all in the magnets Fe and FeSn, at 1.7 and 2.6 times the measured."}, "notes": ["BoltzTraP2 interpolated the bands from 560 irreducible k-points. The sums over the Fermi surface are at 300 K, without spin–orbit coupling. The plasma frequency is Drude's, unscreened. All electrons are taken to have one mean free path λ, which isn't calculated. Correlations that make electrons heavier are left out."], "structure": {"cell": {"a": 6.947, "c": 5.032}, "sites": [["Ni", "4d", "1/3", "2/3", 0], ["Ni", "6g", 0.3102, 0, 0.25], ["Cu", "2b", 0, 0, 0], ["Ge", "6g", 0.6423, 0, 0.25]], "relaxed_in": "r²SCAN", "starting_structure": "a calculated one from the Alexandria database"}, "values": {"plasma_frequency_eV": 4.21, "rms_fermi_velocity_1e5_m_per_s": 4.17, "resistivity_times_mean_free_path_1e-16_ohm_m2": 12.6, "lowest_plasma_frequency_eV": 4.1, "highest_plasma_frequency_eV": 4.27, "resistivity_times_mean_free_path_along_best_axis_1e-16_ohm_m2": 11.6, "resistivity_times_mean_free_path_along_worst_axis_1e-16_ohm_m2": 13.2}, "ground_state": {"method": "r²SCAN", "program": "dft", "energy_above_hull_meV_per_atom": 42, "magnetic_order": "none"}, "notes_on_the_results": {"notes": ["The plasma frequency is 4.27 eV in the ab plane and 4.10 along c, with a root mean square of 4.21. On their own k-mesh, these sums have 0.46 states per eV and atom at the Fermi level.", "The resistivity times λ is 13.2 × 10⁻¹⁶ Ω m² in the ab plane and 11.6 along c, with a harmonic mean of 12.6."]}, "run_times": {"this_property": ["r²SCAN single point with band energies, 7 runs (18 atoms, 288 k-points): from 10 s (bands at 40 k-points) to 99 s (bands at 560 k-points) on 16 vCPUs, summing to 4.7 min.", "BoltzTraP2, band interpolation and Boltzmann transport, 4 runs (18 atoms): from 4 s (7 bands, 40 irreducible k-points) to 8 s (8 bands, 560 irreducible k-points) on 4 vCPUs (AMD EPYC), summing to 23 s.", "Together these used 76 vCPU-minutes."]}}